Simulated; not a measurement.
{"reaction": "Mg(NiPr2)2 → Mg(NHiPr)(NiPr2) + propene", "what": "Loss of an alkene from NiPr2 in bis(diisopropylamido)magnesium, in the gas", "ligands": {"NiPr2": "diisopropylamido", "NHiPr": "isopropylamido"}, "about": "Each species is calculated as one uncharged molecule in vacuum, in its lowest form found, whatever its form in a real solid, liquid or vapour. Molecules are chosen to fill series, and some have never been made.", "series": ["Loss of an alkene from NiPr2 in M(NiPr2)2, in the gas", "Loss of an alkene from X in MgX2, in the gas"], "method": {"program": "The DFT code, in Gaussian basis sets, with all electrons and scalar relativity (X2C).", "structures": "Shapes, conformers and spins were searched with the learned potential OrbMol-v2. The lowest few of each spin were then relaxed in PBE0-D3(BJ), which also gave the harmonic vibrations. That used x2c-TZVPPall on C and H, and the energies' basis on other atoms.", "energies": "Single points on those structures, each with a search for lower electronic states, in x2c-TZVPPall (quadruple zeta from K on) with added diffuse functions, and with no counterpoise correction. Open shells are unrestricted, and so is a singlet where that lowers it. Each species has the spin that is lowest in ωB97M-V, which is the main method. ωB97M(2) is a double hybrid.", "CCSD(T)": "On restricted Hartree–Fock orbitals, in x2c-TZVPPall, plus MP2's change on going to x2c-QZVPPall with added diffuse functions. Hf to Hg instead have cc-pwCVTZ-PP and cc-pwCVQZ-PP, with core potentials. The valence is correlated, with any shells just under it, and the rest is frozen. It isn't extrapolated to a complete basis.", "thermal_terms": "An ideal gas at 1 bar, of rigid rotors with PBE0-D3(BJ)'s unscaled harmonic vibrations. The entropy of modes under about 100 cm⁻¹ is damped by Grimme's formula. Only one conformer counts, so entropies and free energies of floppy molecules are rough. All the methods share these terms, and the spin–orbit shift.", "charges_and_bond_orders": "Intrinsic charges and spin populations come from the DFT code's own form of intrinsic atomic orbitals, and bond orders are Wiberg–Mayer indices in similar orbitals.", "spin_orbit_coupling": "Only degenerate radicals' first-order lowering is counted, from their PBE0 orbitals, or for a free atom from the DFT code's built-in PBE atom."}, "check_against_measurements": "This kind of step is unchecked, as the check had no such case. On 16 measured enthalpies of reductive elimination (of H2, CH4, SiH4 or a halogen, mostly from groups 13 and 14), ωB97M-V is off by a mean of 11 kJ/mol (3.7%), and passes the marks that were set beforehand.", "check_of_the_search": "Of 139 random reactions that were searched again, with 2.5 times the effort and other random starts, 0 of 263 species and 2 of 32 saddles came out over 4 kJ/mol lower. The largest fall in a barrier was 41 kJ/mol (13%). The reaction enthalpies moved by a mean of 0.1 kJ/mol (0.04%). That leaves out 1 whose repeat hadn't ended.", "products_less_reactants": {"enthalpy_at_298_K_kJ_per_mol": {"ωB97M-V": 78.0, "PBE0-D3(BJ)": 89.1, "r²SCAN-D4": 80.5, "ωB97M(2)": 80.7, "CCSD(T)": 77.3}, "agreement": "The 5 values agree on its sign. They span 12 kJ/mol, or 15% of ωB97M-V's.", "its_parts_kJ_per_mol": {"ωB97M-V electronic energy": 86.6, "spin–orbit shift": 0.0, "PBE0-D3(BJ) zero-point energy": -10.8, "heating to 298 K": 2.3}, "PBE0-D3(BJ)_entropy_at_298_K_J_per_mol_K": 202, "ωB97M-V_Gibbs_energy_at_1_bar_kJ_per_mol": {"298 K": 18, "500 K": -24, "700 K": -66}, "D3(BJ)_dispersion's_part_of_PBE0's_value_kJ_per_mol": 19.8}, "barrier": {"path": "One step, in the reactant's spin, in which a hydrogen moves from the alkyl group's second carbon to the ligand's donor atom, whose bond to that group breaks. No other mechanism was searched, and one may be faster.", "no_result": "In 32 tries the learned potential OrbMol-v2 found no saddle point that joins these reactants and products. That doesn't show that there is none."}, "species": [{"species": "Mg(NiPr2)2", "name": "bis(diisopropylamido)magnesium", "formula": "C12H28MgN2", "spin": "singlet", "starts_relaxed": {"by the learned potential": 48, "by DFT, until clearly higher": 2}, "in_PBE0-D3(BJ)": {"bonds_to_the_centre": [{"ligand": "NiPr2", "count": 2, "distances_Å": {"Mg–N": 1.913}, "bond_order": 0.39, "relaxed_force_constant_N_per_m": 247, "ligand's_intrinsic_charge_e": -0.79}], "angles_degrees": {"N–Mg–N": [180]}, "centre's_charge_e": {"intrinsic": 1.57, "Bader": 1.68}, "dipole_moment_D": 0.0, "highest_filled_level_eV": -5.32, "orbital_gap_eV": 4.96, "zero_point_energy_kJ_per_mol": 1014.2, "entropy_at_298_K_J_per_mol_K": 616, "strongest_harmonic_infrared_bands_[cm⁻¹,km/mol]": [[1228, 318], [2935, 214], [2997, 187], [3065, 116], [3121, 294]], "atoms_Å": "Mg 0.000 0.000 0.000; C -2.976 1.448 -2.242; C -1.766 1.871 -1.412; C -0.506 1.791 -2.259; N -1.569 1.070 -0.229; C -2.605 1.109 0.772; C -2.799 2.489 1.396; C -2.262 0.098 1.854; H -2.863 0.409 -2.564; H -3.900 1.522 -1.667; H -3.088 2.078 -3.128; H -1.904 2.935 -1.151; H 0.365 2.154 -1.702; H -0.321 0.753 -2.571; H -0.581 2.385 -3.171; H -3.576 0.803 0.348; H -3.073 3.232 0.646; H -3.590 2.474 2.150; H -1.871 2.819 1.871; H -3.013 0.066 2.645; H -1.308 0.359 2.333; H -2.184 -0.912 1.436; C 1.835 -3.400 1.051; C 1.587 -2.466 -0.131; C 0.258 -2.806 -0.787; N 1.569 -1.071 0.230; C 2.784 -0.515 0.773; C 3.960 -0.553 -0.200; C 2.509 0.919 1.192; H 1.834 -4.446 0.735; H 1.056 -3.263 1.806; H 2.798 -3.200 1.523; H 2.371 -2.671 -0.880; H 0.208 -3.848 -1.105; H -0.568 -2.651 -0.079; H 0.087 -2.185 -1.673; H 3.095 -1.057 1.682; H 4.203 -1.576 -0.495; H 4.857 -0.118 0.247; H 3.714 0.008 -1.107; H 2.221 1.524 0.320; H 1.704 0.964 1.935; H 3.385 1.398 1.632"}}, {"species": "Mg(NHiPr)(NiPr2)", "name": "(diisopropylamido)(isopropylamido)magnesium", "formula": "C9H22MgN2", "spin": "singlet", "starts_relaxed": {"by the learned potential": 40, "by DFT, until clearly higher": 2}, "in_PBE0-D3(BJ)": {"bonds_to_the_centre": [{"ligand": "NHiPr", "count": 1, "distances_Å": {"Mg–N": 1.9}, "bond_order": 0.42, "relaxed_force_constant_N_per_m": 258, "ligand's_intrinsic_charge_e": -0.79}, {"ligand": "NiPr2", "count": 1, "distances_Å": {"Mg–N": 1.912}, "bond_order": 0.39, "relaxed_force_constant_N_per_m": 249, "ligand's_intrinsic_charge_e": -0.79}], "angles_degrees": {"N–Mg–N": [178]}, "centre's_charge_e": {"intrinsic": 1.59, "Bader": 1.68}, "dipole_moment_D": 0.19, "highest_filled_level_eV": -5.38, "orbital_gap_eV": 4.91, "zero_point_energy_kJ_per_mol": 794.0, "entropy_at_298_K_J_per_mol_K": 554, "strongest_harmonic_infrared_bands_[cm⁻¹,km/mol]": [[1229, 159], [2931, 129], [2997, 140], [3063, 91], [3121, 185]], "atoms_Å": "Mg 0.000 0.000 0.000; C -0.107 1.168 2.699; C -1.270 1.792 1.944; C -1.144 3.311 1.940; N -1.310 1.233 0.613; H -0.215 0.079 2.757; H -0.028 1.539 3.723; H 0.842 1.405 2.199; H -2.186 1.541 2.506; H -1.974 3.761 1.390; H -0.216 3.609 1.445; H -1.151 3.723 2.954; H -2.063 1.637 0.076; C 2.344 -3.226 0.414; C 1.174 -2.660 -0.387; C -0.126 -2.898 0.363; N 1.289 -1.249 -0.659; C 2.421 -0.819 -1.442; C 2.442 -1.399 -2.854; C 2.411 0.699 -1.506; H 2.428 -2.704 1.372; H 2.209 -4.293 0.609; H 3.289 -3.105 -0.117; H 1.110 -3.239 -1.325; H -0.291 -3.954 0.581; H -0.112 -2.373 1.328; H -0.986 -2.548 -0.219; H 3.369 -1.109 -0.957; H 2.482 -2.489 -2.839; H 1.537 -1.104 -3.393; H 3.312 -1.045 -3.414; H 1.500 1.056 -2.006; H 3.256 1.095 -2.071; H 2.458 1.134 -0.502"}}, {"species": "propene", "name": "propene", "formula": "C3H6", "smiles": "C=CC", "spin": "singlet"}], "run_times": ["search over shapes, conformers and spins, with the learned potential OrbMol-v2, 3 runs (9 to 43 atoms): 18 to 489 s each on 4 vCPUs (AMD EPYC).", "PBE0-D3(BJ) relaxations and vibrations, in the DFT code, 2 runs (34 to 43 atoms): 280 to 520 s each on 16 vCPUs (AMD EPYC).", "single points in four functionals, with PBE0's charges and bond orders, in the DFT code, 2 runs (34 to 43 atoms): 182 to 493 s each on 16 vCPUs (AMD EPYC).", "PBE0-D3(BJ) relaxations and vibrations, in the DFT code (9 atoms): 12 s on 4 vCPUs (AMD EPYC).", "single points in four functionals, with PBE0's charges and bond orders, in the DFT code (9 atoms): 27 s on 4 vCPUs (AMD EPYC).", "CCSD(T) in a triple-zeta basis, and MP2 in a quadruple-zeta one, in the DFT code, 2 runs (34 to 43 atoms): 69 to 108 s each on one H200.", "CCSD(T) in a triple-zeta basis, and MP2 in a quadruple-zeta one, in the DFT code (9 atoms): 7 s on 8 vCPUs (AMD EPYC).", "search for the saddle point, with the learned potential OrbMol-v2 (43 atoms): 1,710 s on 4 vCPUs (AMD EPYC)."]}